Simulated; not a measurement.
{"formula": "SrFe3O(PO4)3", "space_group": "P2_1/m", "property": "a calculation that gave no result", "of": {"calculation": "magnetocrystalline anisotropy", "settings": {"functional": "r2SCAN", "self-consistent": false}}, "method": {"name": "magnetocrystalline anisotropy, for the crystal as relaxed in r²SCAN+U (U = 2.5 eV on Fe)", "program": "dft"}, "notes": ["The remaining notes are on the crystal's structure and ground state.", "In our tests on oxides, the gap in r²SCAN with a U missed measured ones by 0.5 eV on average, and was about as often too wide as too narrow.", "r²SCAN+U can choose the wrong magnetic order, or give one to a crystal that really has none."], "caution": "The crystal's structure or ground state is in some doubt; see the notes after the results.", "structure": {"cell": {"a": 7.594, "b": 6.377, "c": 10.347, "beta": 99.67}, "sites": [["Sr", "2e", 0.3326, 0.25, 0.7983], ["Fe", "2a", 0, 0, 0], ["Fe", "2e", 0.3474, 0.25, 0.1974], ["Fe", "2e", 0.7883, 0.25, 0.44], ["P", "2e", 0.2156, 0.25, 0.4807], ["P", "2e", 0.6857, 0.25, 0.1148], ["P", "2e", 0.7453, 0.25, 0.7626], ["O", "2e", 0.0236, 0.25, 0.4042], ["O", "2e", 0.1228, 0.25, 0.0904], ["O", "2e", 0.3475, 0.25, 0.3861], ["O", "2e", 0.494, 0.25, 0.0395], ["O", "2e", 0.6497, 0.25, 0.2584], ["O", "2e", 0.7973, 0.25, 0.6271], ["O", "2e", 0.9215, 0.25, 0.8662], ["O", "4f", 0.2097, 0.5527, 0.9097], ["O", "4f", 0.2467, 0.0594, 0.5745], ["O", "4f", 0.3686, 0.5613, 0.2119]], "relaxed_in": "r²SCAN+U (U = 2.5 eV on Fe)", "starting_structure": "a measured one from the Crystallography Open Database"}, "ground_state": {"method": "r²SCAN+U", "program": "dft", "energy_above_hull_meV_per_atom": 0, "magnetic_order": "ferrimagnetic", "kind_of_order_is_decided_in_this_method": false}, "notes_on_the_results": {"notes": ["The anisotropy is not settled, since the spins' response to spin–orbit coupling comes out unstable. An unstable response may be the method's fault, or the calculated collinear order may be no minimum.", "The remaining notes are on the crystal's structure and ground state.", "The magnetic order is undecided, since the lowest states are too close to rank with confidence."]}, "run_times": {"this_calculation": ["r²SCAN single point with force-theorem magnetic anisotropy, stopped by an error, 3 runs (40 atoms, 18 k-points, spin-polarised): 56 s to 2.1 min each on 16 vCPUs (AMD EPYC), summing to 4.3 min."]}}